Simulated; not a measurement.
{"formula": "ZrSi", "space_group": "Pnma", "property": "orbital make-up of the electronic states", "method": {"name": "r²SCAN, with Löwdin's projections of the states", "program": "our DFT code", "known_error": "In our tests on 61 crystals, our DFT code and VASP agreed within 0.05 eV on a centre and 1 point on a share nine times in ten, but another choice of orbitals often changes a share by 10 to 60% of itself, and typically moves a centre by 0.1 eV, or by 0.3 for an early metal's d and 0.7 for a metal's p."}, "notes": ["Our DFT code projects the states on free atoms' orbitals, made orthogonal by Löwdin's method, and our own script averages over energy, so counts and shares are approximate.", "A shell's centre is the mean energy of the middle 80% of its filled states, over all its element's atoms, and its marks are the means around their 10% and 90% points. Its count includes its share of the bonds, so a formally empty shell has one too.", "Energies are from the Fermi level, and states are counted down to −17 eV. A shell may have gaps between its marks, so its centre is a mean and needn't be a level. Weight in a distant band can pull a mark far out, and the centre too.", "Densities of states are of both spins, and are converged to about 5%, except beside narrow peaks and in dips. Those at the Fermi level are averaged over about 0.1 eV, so beside a steep edge they take in its tail.", "The rest of the states lies in shells that aren't named, such as most elements' outer s, or in no orbital, as between the atoms. Most metals' empty p shells aren't projected on, so their neighbours' counts and shares take in part of that weight."], "structure": {"cell": {"a": 7.006, "b": 3.793, "c": 5.317}, "sites": [["Zr", "4c", 0.1755, 0.25, 0.125], ["Si", "4c", 0.0427, 0.25, 0.637]], "relaxed_in": "r²SCAN", "starting_structure": "a calculated one from the Materials Project"}, "values": {"filled_shells": {"Zr 4d": {"electrons_per_atom": 3.3, "centre_eV": -2.36, "lower_mark_eV": -6.4, "upper_mark_eV": -0.6}, "Si 3p": {"electrons_per_atom": 2.9, "centre_eV": -3.74, "lower_mark_eV": -7.3, "upper_mark_eV": -1.8}}, "states_at_the_fermi_level_per_eV_per_atom": 0.22, "mean_states_per_eV_per_atom_in_ranges_from_the_fermi_level": {"−1.5 to 0 eV": 0.46, "−0.3 to 0 eV": 0.25, "0 to 0.3 eV": 0.24, "0 to 1.5 eV": 0.45}, "shares_at_the_fermi_level_percent": {"Zr 4d": 79, "Si 3p": 14, "the rest": 7}, "states_at_the_fermi_level_per_eV_per_atom_of_its_element": {"Zr 4d": 0.35, "Si 3p": 0.063}}, "ground_state": {"method": "r²SCAN", "program": "our DFT code", "energy_above_hull_meV_per_atom": 0, "magnetic_order": "none"}, "notes_on_the_results": {"notes": ["Within 1.5 eV of the Fermi level the density of states, per eV and atom and averaged over about 0.1 eV, is highest (0.75) at the lower end of that range. Within 1.5 eV of the Fermi level it is lowest (0.20) at −0.05 eV."]}, "run_times": {"this_property": ["Our DFT code, r²SCAN single point with density of states (8 atoms, 315 k-points, 2,210-point k-mesh for the density of states): 14 s on 16 vCPUs (AMD EPYC)."]}}